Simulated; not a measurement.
{"formula": "RuTe2", "space_group": "Pnnm", "property": "spin–orbit splittings at the band edges", "method": {"name": "r²SCAN with spin–orbit coupling", "program": "dft", "known_error": "In our tests on 11 semiconductors with no atom heavier than tellurium, r²SCAN's split-off energies were typically 5% under the measured ones (in Carrier and Wei, arXiv:cond-mat/0403409), while its gaps are usually too narrow, and its spin splittings have had only one test against measurement (Sakano et al., arXiv:1205.3005)."}, "notes": ["The bands, and so the gap, were made self-consistent with spin–orbit coupling, with no atom moved.", "The crystal has an inversion, which with time reversal keeps every level twofold, so no band's spins are split.", "Coordinates of k are in the reciprocal axes of the conventional cell."], "caution": "The crystal's structure or ground state is in some doubt; see the notes after the results.", "values": {"r²SCAN_gap_without_the_coupling_eV": 0.52, "r²SCAN_gap_with_the_coupling_eV": 0.45, "valence_top_at": "near k = (0.36, 0, 0)", "conduction_bottom_at": "zone-boundary point k = (0, 0.5, 0.5)", "valence_spin_splitting_meV": 0, "valence_spin_splitting_coefficient_α_eV_Å": 0, "conduction_spin_splitting_meV": 0, "conduction_spin_splitting_coefficient_α_eV_Å": 0}, "measured": ["Measured on RuTe2 (phase not stated): band gap 0.25 eV.", "Measured on RuTe2 (phase not stated): band gap 0.25 eV (thermal gap)."], "structure": {"cell": {"a": 5.334, "b": 6.441, "c": 4.039}, "sites": [["Ru", "2a", 0, 0, 0], ["Te", "4g", 0.2196, 0.3671, 0]], "relaxed_in": "r²SCAN", "starting_structure": "a measured one from the Crystallography Open Database"}, "ground_state": {"method": "r²SCAN", "program": "dft", "energy_above_hull_meV_per_atom": 0, "magnetic_order": "none"}, "notes_on_the_results": {"notes": ["Without the coupling, neither edge is a threefold level that lies clear of the other bands, so no split-off energy is given.", "The remaining notes are on the crystal's structure and ground state.", "Without spin–orbit coupling, a narrow gap in r²SCAN of a compound of Sb, Te, Hg or Tl can be too wide as well as too narrow."]}, "run_times": {"this_property": ["r²SCAN+SOC single point with band energies (6 atoms, 120 k-points, with a search for the band edges): 45 s on 16 vCPUs (AMD EPYC)."]}}